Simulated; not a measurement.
{"formula": "Mg6Ga5Sn", "space_group": "Cmmm", "property": "orbital make-up of the electronic states", "method": {"name": "r²SCAN, with Löwdin's projections of the states", "program": "our DFT code", "known_error": "In our tests on 61 crystals, our DFT code and VASP agreed within 0.05 eV on a centre and 1 point on a share nine times in ten, but another choice of orbitals often changes a share by 10 to 60% of itself, and typically moves a centre by 0.1 eV, or by 0.3 for an early metal's d and 0.7 for a metal's p."}, "notes": ["Our DFT code projects the states on free atoms' orbitals, made orthogonal by Löwdin's method, and our own script averages over energy, so counts and shares are approximate.", "A shell's centre is the mean energy of the middle 80% of its filled states, over all its element's atoms, and its marks are the means around their 10% and 90% points. Its count includes its share of the bonds, so a formally empty shell has one too.", "Energies are from the Fermi level, and states are counted down to −17 eV. A shell may have gaps between its marks, so its centre is a mean and needn't be a level. Weight in a distant band can pull a mark far out, and the centre too.", "Densities of states are of both spins, and are converged to about 5%, except beside narrow peaks and in dips. Those at the Fermi level are averaged over about 0.1 eV, so beside a steep edge they take in its tail.", "The rest of the states lies in shells that aren't named, such as most elements' outer s, or in no orbital, as between the atoms. Most metals' empty p shells aren't projected on, so their neighbours' counts and shares take in part of that weight.", "These states are calculated without spin–orbit coupling, which would split Sn 5p."], "values": {"filled_shells": {"Ga 4s": {"electrons_per_atom": 1.5, "centre_eV": -6.0, "lower_mark_eV": -9.1, "upper_mark_eV": -1.6}, "Ga 4p": {"electrons_per_atom": 2.8, "centre_eV": -3.12, "lower_mark_eV": -7.3, "upper_mark_eV": -0.6}, "Sn 5s": {"electrons_per_atom": 1.6, "centre_eV": -7.38, "lower_mark_eV": -9.9, "upper_mark_eV": -2.4}, "Sn 5p": {"electrons_per_atom": 3.3, "centre_eV": -3.18, "lower_mark_eV": -6.7, "upper_mark_eV": -0.8}}, "states_at_the_fermi_level_per_eV_per_atom": 0.34, "mean_states_per_eV_per_atom_in_ranges_from_the_fermi_level": {"−1.5 to 0 eV": 0.34, "−0.3 to 0 eV": 0.33, "0 to 0.3 eV": 0.36, "0 to 1.5 eV": 0.36}, "shares_at_the_fermi_level_percent": {"Ga 4p": 52, "Ga 4s": 11, "Sn 5p": 9, "Sn 5s": 2, "the rest": 26}, "states_at_the_fermi_level_per_eV_per_atom_of_its_element": {"Ga 4s": 0.088, "Ga 4p": 0.42, "Sn 5s": 0.073, "Sn 5p": 0.36}}, "structure": {"cell": {"a": 4.345, "b": 13.055, "c": 8.168}, "sites": [["Mg", "4k", 0, 0, 0.238], ["Mg", "8n", 0, 0.3313, 0.2401], ["Ga", "2b", 0.5, 0, 0], ["Ga", "4i", 0, 0.1655, 0], ["Ga", "4j", 0, 0.174, 0.5], ["Sn", "2c", 0.5, 0, 0.5]], "relaxed_in": "r²SCAN", "starting_structure": "a calculated one from the Alexandria database"}, "ground_state": {"method": "r²SCAN", "program": "our DFT code", "energy_above_hull_meV_per_atom": 74, "magnetic_order": "none"}, "notes_on_the_results": {"notes": ["Within 1.5 eV of the Fermi level the density of states, per eV and atom and averaged over about 0.1 eV, is highest (0.40) at the upper end of that range. Within 1.5 eV of the Fermi level it is lowest (0.31) at −0.80 eV.", "The remaining notes are on the crystal's structure and ground state.", "The crystal's relaxation began in space group C2/m with 12 atoms in the primitive cell, and ended within 0.03 Å of the higher symmetry of space group Cmmm."]}, "run_times": {"this_property": ["Our DFT code, r²SCAN single point with density of states (12 atoms, 405 k-points, 2,048-point k-mesh for the density of states): 65 s on 16 vCPUs (AMD EPYC)."]}}